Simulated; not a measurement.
{"formula": "MgPd6Au", "space_group": "P4/mmm", "property": "relaxed structure and formation energy", "method": {"name": "r²SCAN", "program": "dft", "known_error": "On alloys and other crystals with few anions or none in our tests, it missed measured formation enthalpies by 0.05 eV per atom and volumes by 1.5% on average. Its competing phases and elements may have used any of our builds. Put on one zero, their energies agreed within 0.13 meV per atom in nine of ten, but about one magnetic run in fifty ended in another state."}, "notes": ["A learned potential took the relaxation's first steps, and DFT finished it. No distortion of lower symmetry was looked for, except any that an order of spins or orbitals brings, so the crystal may be unstable against one.", "The values with spin–orbit coupling rest on a further run, with no atom moved. All the others leave it out.", "The hull is built from a list of measured and predicted phases of these elements, in the same method. Most of those were relaxed by a learned potential and then loosely by DFT, which in a few left the potential's cell as it was.", "In our tests the cohesive energies of 22 transition metals missed by 0.4 eV per atom on average, and a compound carries its elements' errors in proportion.", "The states at the Fermi level are averaged over about 0.1 eV.", "A label such as Pd1 counts that element's sites, in the structure's order.", "The formation energy is relative to hcp Mg, fcc Pd (ferromagnetic in r²SCAN, unlike the real metal; the moments lower that metal by about 10 meV per Pd atom) and fcc Au.", "Our list of phases has no other structure of this formula, so none was compared."], "values": {"formation_energy_eV_per_atom": -0.273, "energy_above_hull_meV_per_atom": 18, "cohesive_energy_eV_per_atom": 3.99, "band_gap_eV": 0.0, "states_at_fermi_level_per_eV_per_atom": 1.02, "unenhanced_sommerfeld_coefficient_mJ_per_K2_per_mol_of_atoms": 2.41, "density_g_per_cm3": 11.62, "volume_Å3_per_atom": 15.35, "magnetic_order": "none", "formation_energy_with_spin_orbit_eV_per_atom": -0.276, "band_gap_with_spin_orbit_eV": 0.0, "states_at_fermi_level_with_spin_orbit_per_eV_per_atom": 1.01, "dimensions_of_bonding": 3, "is_polar": false, "nearest_neighbours_Å": {"Pd–Pd": 2.75, "Mg–Pd": 2.77, "Pd–Au": 2.77}, "neighbours": {"Mg": "12 Pd (4 at 2.77 and 8 at 2.79 Å) [cuboctahedron]", "Pd1": "2 Mg at 2.77 Å, 2 Au at 2.77 Å and 8 Pd at 2.80 Å [cuboctahedron]", "Pd2": "8 Pd (2 at 2.75, 2 at 2.79 and 4 at 2.80 Å), 2 Mg at 2.79 Å and 2 Au at 2.81 Å [cuboctahedron]", "Au": "12 Pd (4 at 2.77 and 8 at 2.81 Å) [cuboctahedron]"}, "shortest_distances_of_other_pairs_Å": {"Mg–Au": 3.92}, "lowest_mixture_of_other_formulas": [{"formula": "MgPd7", "space_group": "Fm-3m", "share_of_atoms": 0.5, "formation_energy_eV_per_atom": -0.263, "structure_is_by_analogy": true}, {"formula": "MgPd6Au2", "space_group": "P4_2/mnm", "share_of_atoms": 0.375, "formation_energy_eV_per_atom": -0.287, "structure_is_from": "Alexandria"}, {"formula": "MgPd3Au2", "space_group": "Cmmm", "share_of_atoms": 0.125, "formation_energy_eV_per_atom": -0.414, "structure_is_by_analogy": true}], "energy_above_that_mixture_meV_per_atom": 18}, "structure": {"cell": {"a": 5.541, "c": 4.001}, "sites": [["Mg", "1a", 0, 0, 0], ["Pd", "2f", 0, 0.5, 0], ["Pd", "4k", 0.2479, 0.2479, 0.5], ["Au", "1c", 0.5, 0.5, 0]], "relaxed_in": "r²SCAN", "before_relaxation": {"source": "a calculated one from the Alexandria database", "space_group": "P4/mmm", "cell": {"a": 5.646, "c": 3.969}, "sites": [["Mg", "1a", 0, 0, 0], ["Pd", "2f", 0, 0.5, 0], ["Pd", "4k", 0.2475, 0.2475, 0.5], ["Au", "1c", 0.5, 0.5, 0]]}}, "notes_on_the_results": {"notes": ["The relaxed crystal is itself among the listed phases, one from Alexandria.", "No lower state came from starting with parallel or opposed spins. The first, coarse run had moments, which died in the relaxation."]}, "run_times": {"relaxation_and_ground_state": ["The learned potential PET-MAD, first guess at the structure, which DFT may not use (8 atoms): 12 s on 4 vCPUs (Intel Xeon).", "r²SCAN single point, 9 runs (8 atoms): from 9 s (250 k-points, light settings) to 23 s (250 k-points, spin-polarised, light settings) on 4 vCPUs (AMD EPYC), summing to 2.3 min.", "r²SCAN single point, 2 runs (16 atoms, 5×5×5 k-mesh, spin-polarised, light settings): 14 to 15 s each on 16 vCPUs (AMD EPYC).", "r²SCAN relaxation, 2 runs (8 atoms, 300 k-points, spin-polarised, 4 steps): 11 to 12 s each on 16 vCPUs (AMD EPYC).", "r²SCAN single point with band energies (8 atoms, 350 k-points, bands at 181 k-points): 17 s on 4 vCPUs (AMD EPYC).", "r²SCAN single point with density of states (8 atoms, 224 k-points, 1,792-point k-mesh for the density of states): 16 s on 4 vCPUs (AMD EPYC).", "r²SCAN+SOC single point with density of states (8 atoms, 224 k-points, 1,792-point k-mesh for the density of states): 23 s on 16 vCPUs (AMD EPYC).", "Together these used 32 vCPU-minutes."]}}